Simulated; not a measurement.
{"formula": "TaNiGa", "space_group": "F-43m", "property": "surface energy and band edges", "of": {"face": "(1 1 1)", "terminations": ["Ga, with Ni at 0.82 Å beneath it as cut", "Ta, with Ni at 0.82 Å beneath it as cut"]}, "method": {"name": "r²SCAN on a slab", "program": "dft"}, "notes": ["The cut breaks 21.3 Ta–Ga (2.85 Å), 7.1 Ni–Ga (2.47 Å) and 7.1 Ta–Ni (2.47 Å) bonds per nm², for the two new faces together.", "The slab's two sides differ, so its energy and stress are their means, and any pair of numbers is in the order of the terminations.", "The slab is bare and stoichiometric. A learned potential (PET-OMat) chose its cut.", "The values leave out spin–orbit coupling.", "The remaining notes are on the crystal's structure and ground state.", "In an intermetallic compound, boride, carbide or silicide of a transition metal, the gap in r²SCAN can be too wide as well as too narrow.", "With spin–orbit coupling a gap in r²SCAN is usually too narrow, so it needn't be nearer the real one than the gap without."], "caution": "Some of these results are doubtful; see the notes after them.", "values": {"mean_surface_energy_J_per_m2": null, "ionisation_energy_eV": null, "electron_affinity_eV": null}, "structure": {"cell": {"a": 5.699}, "sites": [["Ta", "4a", 0, 0, 0], ["Ni", "4c", 0.25, 0.25, 0.25], ["Ga", "4b", 0.5, 0.5, 0.5]], "relaxed_in": "r²SCAN", "starting_structure": "a calculated one from the Alexandria database", "slab": {"atoms": 21, "thickness_A": 23.0, "surface_cell": {"a": 4.03, "b": 4.03, "gamma": 120.0}}}, "ground_state": {"method": "r²SCAN", "program": "dft", "energy_above_hull_meV_per_atom": 0, "magnetic_order": "none"}, "notes_on_the_results": {"notes": ["As cut, the slab has an electric field inside, from a polar cut or from charge that passes between its sides, and it wasn't relaxed. Another termination of this face needn't have one. Such a field tilts a slab's levels, and makes its energy depend on its thickness. So its figures are unreliable, and none is given as a value."], "on_the_method": {"known_error": "None applies, since it gives no value."}}, "run_times": {"this_property": ["The learned potential PET-OMat, first guess at the structure, which DFT may not use (3 atoms): 7 s on 4 vCPUs (AMD EPYC).", "The learned potential PET-OMat, screening and relaxations of candidate slabs, 4 runs (at most 128 atoms): from 25 s (1 face) to 95 s (7 faces) on 16 vCPUs (AMD EPYC), summing to 3.1 min.", "r²SCAN single point, 12 runs: from 19 s (3 atoms, 539 k-points) to 2.3 min (3 atoms, 4,256 k-points) on 4 vCPUs (Intel Xeon), summing to 12 min.", "r²SCAN single point, 15 runs: from 17 s (21 atoms, 196 k-points, cell with vacuum) to 4.5 min (72 atoms, 70 k-points, cell with vacuum) on 16 vCPUs, summing to 23 min.", "r²SCAN relaxation in a fixed cell, 8 runs (cell with vacuum): from 18 s (30 atoms, 16 k-points, 5 steps) to 5.8 min (66 atoms, 36 k-points, 4 steps) on 16 vCPUs (Intel Xeon), summing to 11 min.", "r²SCAN single point with band energies (42 atoms, 25 k-points, bands at 24 k-points, cell with vacuum): 59 s on 16 vCPUs (Intel Xeon).", "r²SCAN single point with band energies (3 atoms, 7×7×7 k-mesh, bands at 1 k-point): 8 s on 4 vCPUs (Intel Xeon).", "HSE06 single point with band energies (3 atoms, 7×7×7 k-mesh, bands at 2 k-points): 16 s on 16 vCPUs (Intel Xeon).", "HSE06 single point, 3 runs (cell with vacuum): from 68 s (24 atoms, 20 k-points) to 3.3 min (48 atoms, 10 k-points) on 16 vCPUs, summing to 6.2 min.", "Together these used 13 vCPU-hours.", "These runs were for 6 cuts of its faces together."]}}